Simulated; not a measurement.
{"formula": "Cd3AsI2Cl", "space_group": "Pm", "property": "spin–orbit splittings at the band edges", "method": {"name": "r²SCAN with spin–orbit coupling", "program": "dft", "known_error": "In our tests on 11 semiconductors with no atom heavier than tellurium, r²SCAN's split-off energies were typically 5% under the measured ones (in Carrier and Wei, arXiv:cond-mat/0403409), while its gaps are usually too narrow, and its spin splittings have had only one test against measurement (Sakano et al., arXiv:1205.3005)."}, "notes": ["The bands, and so the gap, were made self-consistent with spin–orbit coupling, with no atom moved.", "The remaining notes are on the crystal's structure and ground state.", "The gap in r²SCAN+rVV10 is typically 20 to 30% too narrow, by our tests."], "caution": "The crystal's structure or ground state is in some doubt; see the notes after the results.", "values": {"r²SCAN_gap_without_the_coupling_eV": 1.3, "r²SCAN_gap_with_the_coupling_eV": 1.27, "valence_top_at": "Γ", "conduction_bottom_at": "Γ", "valence_spin_splitting_meV": 0, "valence_spin_splitting_coefficient_α_eV_Å": 0.31, "conduction_spin_splitting_meV": 0, "conduction_spin_splitting_coefficient_α_eV_Å": 0.14}, "structure": {"cell": {"a": 6.942, "b": 4.552, "c": 7.35, "beta": 80.82}, "sites": [["Cd", "1a", 0, 0, 0], ["Cd", "1a", 0.1968, 0, 0.4756], ["Cd", "1b", 0.4735, 0.5, 0.8327], ["As", "1a", 0.3242, 0, 0.7813], ["I", "1a", 0.8236, 0, 0.3688], ["I", "1b", 0.3641, 0.5, 0.2566], ["Cl", "1b", 0.8396, 0.5, 0.8719]], "relaxed_in": "r²SCAN+rVV10", "starting_structure": "a calculated one, made by putting other elements into a structure from the Materials Project or the Crystallography Open Database and relaxing it with the learned potential PET-OMat"}, "ground_state": {"method": "r²SCAN+rVV10", "program": "dft", "energy_above_hull_meV_per_atom": 38, "magnetic_order": "none"}, "notes_on_the_results": {"notes": ["Without the coupling, neither edge is a threefold level that lies clear of the other bands, so no split-off energy is given.", "Spins at the valence edge: the band's two branches lie within 1 meV of each other. Near Γ they part by 2αk, with a linear coefficient α of 0.31 eV Å along [0 1 0] and next to nothing across it. The spins keep mostly to one axis, roughly along [3 0 −1]. Their component along it makes up 100% of their squared length, with each direction of k weighted by its splitting squared. Rashba's pattern makes up 46% of the spins' squared length, with the same weights.", "Spins at the conduction edge: the band's two branches lie within 1 meV of each other. Near Γ they part by 2αk, with a linear coefficient α of 0.14 eV Å along [3 0 2] and next to nothing across it. The spins keep mostly to one axis, along [0 1 0]. Their component along it makes up 96% of their squared length, with each direction of k weighted by its splitting squared. Rashba's pattern makes up 68% of the spins' squared length, with the same weights.", "The remaining notes are on the crystal's structure and ground state.", "The crystal's relaxation moved far from the starting structure."]}, "run_times": {"this_property": ["r²SCAN single point, 2 runs (7 atoms): 9 s (48 k-points) and 23 s (168 k-points) on 4 vCPUs (Intel Xeon).", "r²SCAN single point with band energies, 2 runs (7 atoms, 48 k-points): 13 s (bands at 5 k-points) and 44 s (bands at 96 k-points) on 4 vCPUs (Intel Xeon).", "r²SCAN+SOC single point with band energies (7 atoms, 48 k-points, with a search for the band edges over many further k-points): 23 s on 16 vCPUs (AMD EPYC).", "Together these used 12 vCPU-minutes."]}}